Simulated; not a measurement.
{"formula": "MgHfRhCu", "space_group": "F-43m", "property": "orbital make-up of the electronic states", "method": {"name": "r²SCAN, with Löwdin's projections of the states", "program": "our DFT code", "known_error": "In our tests on 61 crystals, our DFT code and VASP agreed within 0.05 eV on a centre and 1 point on a share nine times in ten, but another choice of orbitals often changes a share by 10 to 60% of itself, and typically moves a centre by 0.1 eV, or by 0.3 for an early metal's d and 0.7 for a metal's p."}, "notes": ["Our DFT code projects the states on free atoms' orbitals, made orthogonal by Löwdin's method, and our own script averages over energy, so counts and shares are approximate.", "A shell's centre is the mean energy of the middle 80% of its filled states, over all its element's atoms, and its marks are the means around their 10% and 90% points. Its count includes its share of the bonds, so a formally empty shell has one too.", "Energies are from the Fermi level, and states are counted down to −12 eV, or −17 for Hf 5d. A shell may have gaps between its marks, so its centre is a mean and needn't be a level. Weight in a distant band can pull a mark far out, and the centre too.", "Densities of states are of both spins, and are converged to about 5%, except beside narrow peaks and in dips. Those at the Fermi level are averaged over about 0.1 eV, so beside a steep edge they take in its tail.", "The rest of the states lies in shells that aren't named, such as most elements' outer s, or in no orbital, as between the atoms. Most metals' empty p shells aren't projected on, so their neighbours' counts and shares take in part of that weight.", "These states are calculated without spin–orbit coupling, which would split Hf 5d."], "values": {"filled_shells": {"Hf 5d": {"electrons_per_atom": 3.2, "centre_eV": -2.63, "lower_mark_eV": -4.8, "upper_mark_eV": -0.3}, "Rh 4d": {"electrons_per_atom": 8.5, "centre_eV": -2.8, "lower_mark_eV": -4.2, "upper_mark_eV": -1.6}, "Cu 3d": {"electrons_per_atom": 9.7, "centre_eV": -3.51, "lower_mark_eV": -4.2, "upper_mark_eV": -2.5}}, "states_at_the_fermi_level_per_eV_per_atom": 0.62, "mean_states_per_eV_per_atom_in_ranges_from_the_fermi_level": {"−1.5 to 0 eV": 0.47, "−0.3 to 0 eV": 0.62, "0 to 0.3 eV": 0.59, "0 to 1.5 eV": 0.42}, "shares_at_the_fermi_level_percent": {"Hf 5d": 40, "Rh 4d": 21, "Cu 3d": 6, "the rest": 33}, "states_at_the_fermi_level_per_eV_per_atom_of_its_element": {"Hf 5d": 0.98, "Rh 4d": 0.52, "Cu 3d": 0.14}}, "structure": {"cell": {"a": 6.343}, "sites": [["Mg", "4a", 0, 0, 0], ["Hf", "4b", 0.5, 0.5, 0.5], ["Rh", "4c", 0.25, 0.25, 0.25], ["Cu", "4d", 0.75, 0.75, 0.75]], "relaxed_in": "r²SCAN", "starting_structure": "a calculated one from the Alexandria database"}, "ground_state": {"method": "r²SCAN", "program": "our DFT code", "energy_above_hull_meV_per_atom": 75, "magnetic_order": "none"}, "notes_on_the_results": {"notes": ["Within 1.5 eV of the Fermi level the density of states, per eV and atom and averaged over about 0.1 eV, is highest (0.65) at −0.10 eV. It stays above half of that from −0.88 to +0.88 eV. Within 1.5 eV of the Fermi level it is lowest (0.15) at +1.05 eV."]}, "run_times": {"this_property": ["Our DFT code, r²SCAN single point with density of states (4 atoms, 10×10×10 k-mesh, 18×18×18 k-mesh for the density of states): 44 s on 4 vCPUs (Intel Xeon)."]}}